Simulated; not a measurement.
{"formula": "MoCr2Ni9", "space_group": "P4/mmm", "property": "orbital make-up of the electronic states", "method": {"name": "r²SCAN, with Löwdin's projections of the states", "program": "our DFT code", "known_error": "In our tests on 61 crystals, our DFT code and VASP agreed within 0.05 eV on a centre and 1 point on a share nine times in ten, but another choice of orbitals often changes a share by 10 to 60% of itself, and typically moves a centre by 0.1 eV, or by 0.3 for an early metal's d and 0.7 for a metal's p."}, "notes": ["Our DFT code projects the states on free atoms' orbitals, made orthogonal by Löwdin's method, and our own script averages over energy, so counts and shares are approximate.", "A shell's centre is the mean energy of the middle 80% of its filled states, over all its element's atoms, and its marks are the means around their 10% and 90% points. Its count includes its share of the bonds, so a formally empty shell has one too.", "Energies are from the Fermi level, and states are counted down to −12 eV, or −17 for Mo 4d and Cr 3d. A shell may have gaps between its marks, so its centre is a mean and needn't be a level. Weight in a distant band can pull a mark far out, and the centre too.", "Densities of states are of both spins, and are converged to about 5%, except beside narrow peaks and in dips. Those at the Fermi level are averaged over about 0.1 eV, so beside a steep edge they take in its tail.", "The rest of the states lies in shells that aren't named, such as most elements' outer s, or in no orbital, as between the atoms. Most metals' empty p shells aren't projected on, so their neighbours' counts and shares take in part of that weight.", "The remaining notes are on the crystal's structure and ground state.", "r²SCAN puts the magnetic metals Cr, Fe and Co too low in energy beside many of their compounds, so one that has been made can seem unstable, most of all where that element is among its competing phases.", "r²SCAN can give a metal moments that are too large, or that the real one lacks, and can choose the wrong order."], "values": {"filled_shells": {"Mo 4d": {"electrons_per_atom": 5.4, "centre_eV": -3.78, "lower_mark_eV": -5.6, "upper_mark_eV": -1.0}, "Cr 3d": {"electrons_per_atom": 5.1, "centre_eV": -2.27, "lower_mark_eV": -4.6, "upper_mark_eV": -0.4}, "Ni 3d": {"electrons_per_atom": 8.8, "centre_eV": -2.27, "lower_mark_eV": -4.1, "upper_mark_eV": -0.7}}, "states_at_the_fermi_level_per_eV_per_atom": 0.86, "mean_states_per_eV_per_atom_in_ranges_from_the_fermi_level": {"−1.5 to 0 eV": 1.53, "−0.3 to 0 eV": 0.86, "0 to 0.3 eV": 0.82, "0 to 1.5 eV": 0.81}, "shares_at_the_fermi_level_percent": {"Ni 3d": 57, "Cr 3d": 24, "Mo 4d": 13, "the rest": 7}, "states_at_the_fermi_level_per_eV_per_atom_of_its_element": {"Mo 4d": 1.29, "Cr 3d": 1.23, "Ni 3d": 0.65}}, "structure": {"cell": {"a": 3.562, "c": 10.655}, "sites": [["Mo", "1a", 0, 0, 0], ["Cr", "2g", 0, 0, 0.3391], ["Ni", "1c", 0.5, 0.5, 0], ["Ni", "2e", 0, 0.5, 0.5], ["Ni", "2h", 0.5, 0.5, 0.3329], ["Ni", "4i", 0, 0.5, 0.1661]], "relaxed_in": "r²SCAN", "starting_structure": "a calculated one from the Alexandria database"}, "ground_state": {"method": "r²SCAN", "program": "our DFT code", "energy_above_hull_meV_per_atom": 41, "magnetic_order": "ferromagnetic"}, "notes_on_the_results": {"notes": ["Within 1.5 eV of the Fermi level the density of states, per eV and atom and averaged over about 0.1 eV, is highest (2.41) at the lower end of that range. Within 1.5 eV of the Fermi level it is lowest (0.53) at +1.35 eV."]}, "run_times": {"this_property": ["Our DFT code, r²SCAN single point with density of states (12 atoms, 400 k-points, 2,268-point k-mesh for the density of states, spin-polarised): 1.7 min on 16 vCPUs (Intel Xeon)."]}}